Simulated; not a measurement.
{"formula": "Y8As3Se4", "space_group": "C2/m", "property": "orbital make-up of the electronic states", "method": {"name": "r²SCAN+rVV10, with Löwdin's projections of the states", "program": "our DFT code", "known_error": "In our tests on 61 crystals, our DFT code and VASP agreed within 0.05 eV on a centre and 1 point on a share nine times in ten, but another choice of orbitals often changes a share by 10 to 60% of itself, and typically moves a centre by 0.1 eV, or by 0.3 for an early metal's d and 0.7 for a metal's p."}, "notes": ["Our DFT code projects the states on free atoms' orbitals, made orthogonal by Löwdin's method, and our own script averages over energy, so counts and shares are approximate.", "A shell's centre is the mean energy of the middle 80% of its filled states, over all its element's atoms, and its marks are the means around their 10% and 90% points. Its count includes its share of the bonds, so a formally empty shell has one too.", "Energies are from the Fermi level, and states are counted down to −17 eV. A shell may have gaps between its marks, so its centre is a mean and needn't be a level. Weight in a distant band can pull a mark far out, and the centre too.", "Densities of states are of both spins, and are converged to about 5%, except beside narrow peaks and in dips. Those at the Fermi level are averaged over about 0.1 eV, so beside a steep edge they take in its tail.", "The rest of the states lies in shells that aren't named, such as most elements' outer s, or in no orbital, as between the atoms. Most metals' empty p shells aren't projected on, so their neighbours' counts and shares take in part of that weight.", "The d shell of Y is wide enough to take in part of the neighbours' states, so its weight in the filled states and at the Fermi level can be too high.", "These states are calculated without spin–orbit coupling, which would split Se 4p."], "structure": {"cell": {"a": 11.431, "b": 11.454, "c": 8.083, "beta": 134.81}, "sites": [["Y", "4g", 0, 0.2458, 0], ["Y", "4h", 0, 0.2486, 0.5], ["Y", "4i", 0.2431, 0, 0.4944], ["Y", "4i", 0.2468, 0, 0.0001], ["As", "2a", 0, 0, 0], ["As", "4f", 0.25, 0.25, 0.5], ["Se", "2b", 0, 0.5, 0], ["Se", "2d", 0, 0.5, 0.5], ["Se", "4e", 0.25, 0.25, 0]], "relaxed_in": "r²SCAN+rVV10", "starting_structure": "a calculated one from the Alexandria database"}, "values": {"filled_shells": {"Y 4d": {"electrons_per_atom": 2.1, "centre_eV": null, "lower_mark_eV": null, "upper_mark_eV": -0.3}, "As 4s": {"electrons_per_atom": 1.5, "centre_eV": -11.4, "lower_mark_eV": -11.7, "upper_mark_eV": -10.8}, "As 4p": {"electrons_per_atom": 3.9, "centre_eV": -3.27, "lower_mark_eV": -4.6, "upper_mark_eV": -2.4}, "Se 4p": {"electrons_per_atom": 4.6, "centre_eV": -5.02, "lower_mark_eV": -5.9, "upper_mark_eV": -3.8}}, "states_at_the_fermi_level_per_eV_per_atom": 0.39, "mean_states_per_eV_per_atom_in_ranges_from_the_fermi_level": {"−1.5 to 0 eV": 0.31, "−0.3 to 0 eV": 0.43, "0 to 0.3 eV": 0.27, "0 to 1.5 eV": 0.54}, "shares_at_the_fermi_level_percent": {"Y 4d": 84, "As 4p": 4, "Se 4p": 4, "the rest": 7}, "states_at_the_fermi_level_per_eV_per_atom_of_its_element": {"Y 4d": 0.61, "As 4s": 0.003, "As 4p": 0.086, "Se 4p": 0.058}}, "ground_state": {"method": "r²SCAN+rVV10", "program": "our DFT code", "energy_above_hull_meV_per_atom": 33, "magnetic_order": "none"}, "notes_on_the_results": {"notes": ["Part of Y 4d lies far down, among the s bands, which pull its lower mark down to −9.4 eV, and can pull its centre too, which comes out at −3.23 eV, so neither is given as a value.", "Within 1.5 eV of the Fermi level the density of states, per eV and atom and averaged over about 0.1 eV, is highest (0.72) at the upper end of that range. Within 1.5 eV of the Fermi level it is lowest (0.016) at the lower end of that range."]}, "run_times": {"this_property": ["Our DFT code, r²SCAN+rVV10 single point with density of states (15 atoms, 6×6×6 k-mesh, 1,200-point k-mesh for the density of states): 93 s on 16 vCPUs (AMD EPYC)."]}}